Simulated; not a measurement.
{"formula": "Y(CN2)F", "space_group": "P2_1/m", "property": "spin–orbit splittings at the band edges", "method": {"name": "r²SCAN with spin–orbit coupling", "program": "dft", "known_error": "In our tests on 11 semiconductors with no atom heavier than tellurium, r²SCAN's split-off energies were typically 5% under the measured ones (in Carrier and Wei, arXiv:cond-mat/0403409), while its gaps are usually too narrow, and its spin splittings have had only one test against measurement (Sakano et al., arXiv:1205.3005)."}, "notes": ["The bands, and so the gap, were made self-consistent with spin–orbit coupling, with no atom moved.", "The crystal has an inversion, which with time reversal keeps every level twofold, so no band's spins are split.", "Coordinates of k are in the reciprocal axes of the conventional cell.", "The remaining notes are on the crystal's structure and ground state.", "The gap in r²SCAN is typically 20 to 30% too narrow, by our tests."], "structure": {"cell": {"a": 5.421, "b": 3.504, "c": 6.452, "beta": 97.38}, "sites": [["Y", "2e", 0.1443, 0.25, 0.2687], ["C", "2e", 0.3517, 0.25, 0.8318], ["N", "2e", 0.1381, 0.25, 0.8803], ["N", "2e", 0.5595, 0.25, 0.7831], ["F", "2e", 0.8346, 0.25, 0.4867]], "relaxed_in": "r²SCAN", "starting_structure": "a calculated one from the Alexandria database"}, "values": {"r²SCAN_gap_without_the_coupling_eV": 3.73, "r²SCAN_gap_with_the_coupling_eV": 3.73, "valence_top_at": "zone-boundary point k = (0.5, 0, −0.5)", "conduction_bottom_at": "zone-boundary point k = (0.5, 0, 0)", "valence_spin_splitting_meV": 0, "valence_spin_splitting_coefficient_α_eV_Å": 0, "conduction_spin_splitting_meV": 0, "conduction_spin_splitting_coefficient_α_eV_Å": 0}, "ground_state": {"method": "r²SCAN", "program": "dft", "energy_above_hull_meV_per_atom": 12, "magnetic_order": "none"}, "notes_on_the_results": {"notes": ["Without the coupling, neither edge is a threefold level that lies clear of the other bands, so no split-off energy is given."]}, "run_times": {"this_property": ["r²SCAN+SOC single point with band energies (10 atoms, 80 k-points, with a search for the band edges over many further k-points): 7 s on 16 vCPUs (AMD EPYC)."]}}